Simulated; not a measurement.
{"formula": "Mn3Pd12In", "space_group": "P4/mmm", "property": "magnetic ground state among collinear orders", "method": {"name": "r²SCAN", "program": "dft", "known_error": "On metals of V to Ni other than oxides and halides in our tests, it told rightly whether a magnet has a net moment or is an antiferromagnet in 82 of 96, made strong magnets' net moments 14% too large on average, and gave moments to 13 of 22 that have no magnetic order. Its competing phases and elements may have used any of our builds. Put on one zero, their energies agreed within 0.13 meV per atom in nine of ten, but about one magnetic run in fifty ended in another state."}, "notes": ["The moments are spins alone, and a site's is that within a sphere whose radius is about 0.4 of its atom's shortest bond.", "A label such as Mn1 counts that element's sites, in the structure's order.", "Moments that are too large can reverse the polarisation's sign, as they do in iron.", "In our tests r²SCAN made most magnetic metals' net moments too large, a few by over half. A weak moment can be several times too large, and even a large one may not be real."], "caution": "Some of these results are doubtful; see the notes after them.", "structure": {"cell": {"a": 3.923, "c": 15.729}, "sites": [["Mn", "1a", 0, 0, 0], ["Mn", "2g", 0, 0, 0.2469], ["Pd", "1c", 0.5, 0.5, 0], ["Pd", "1d", 0.5, 0.5, 0.5], ["Pd", "2h", 0.5, 0.5, 0.2458], ["Pd", "4i", 0, 0.5, 0.123], ["Pd", "4i", 0, 0.5, 0.3693], ["In", "1b", 0, 0, 0.5]], "relaxed_in": "r²SCAN", "starting_structure": "a calculated one from the Alexandria database"}, "values": {"magnetic_order": "ferromagnetic", "kind_of_order_is_decided_in_this_method": false, "net_moment_μB_per_formula_unit": 14.8, "magnetisation_T": 0.71, "site_moments_μB": {"Mn1": 4.18, "Mn2": 4.17, "Pd1": 0.27, "Pd2": 0.05, "Pd3": 0.22, "Pd4": 0.26, "Pd5": 0.12}, "spin_polarisation_at_fermi_level_percent": -28, "list_of_orders": [{"order": "parallel spins", "energy_meV_per_magnetic_atom": 0}, {"order": "spins opposed in none of the Mn1–Mn2 pairs at 3.90 Å, none of the Mn1–Mn1 pairs at 3.92 Å and all of the Mn2–Mn2 pairs at 8.00 Å", "energy_meV_per_magnetic_atom": 8.1}, {"order": "spins opposed in none of the Mn1–Mn2 pairs at 3.90 Å, 1/4 of the Mn1–Mn1 pairs at 3.92 Å and none of the Mn2–Mn2 pairs at 8.00 Å", "energy_meV_per_magnetic_atom": 9.2}, {"order": "spins opposed in all of the Mn1–Mn2 pairs at 3.90 Å, none of the Mn1–Mn1 pairs at 3.92 Å and none of the Mn2–Mn2 pairs at 8.00 Å", "energy_meV_per_magnetic_atom": 24}]}, "ground_state": {"method": "r²SCAN", "program": "dft", "energy_above_hull_meV_per_atom": 12}, "notes_on_the_results": {"notes": ["By their coarse meshes of k-points, the list's energies can be several meV off.", "The polarisation is averaged over about 0.1 eV, and is negative since it favours the minority spin.", "The magnetic order is undecided, since the lowest states are too close to rank with confidence. One of them has opposed spins and no net moment, and the values are for another.", "This is the lowest state found from 14 collinear starts. The list's distances and energies, per Mn, are from rougher runs with fewer k-points, on the structure relaxed from parallel spins. With the two compared states relaxed and with the full k-points, the best other state of short period lies 4.3 meV per Mn higher. An order that turns over less often, as with two layers up and two down, or unevenly, as with one spin in four, lies closer to parallel spins, at +1.9 meV per Mn with the full k-points, but isn't counted as the best other state. The list leaves out further states, from +43 up."]}}